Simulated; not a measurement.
{"material": "amorphous Nb₀.₇Al₀.₃O₂.₂ on GaN", "family": "amorphous insulators on GaN and silicon carbide", "design": {"channel": "GaN", "host": "Nb", "guest": "Al", "share": 0.3, "nitrogen": 0}, "what": "one periodic stack of amorphous Nb₀.₇Al₀.₃O₂.₂ and GaN(0001), with two interfaces", "formula": "Al10Ga120Nb24H18N120O84", "method": "Quenched from the melt with the learned potential PET-MAD, and partly relaxed in r²SCAN with the channel's inner planes held. The barriers use this stack's line-up, HSE06 edges for the channel, and dielectric-dependent PBE0 edges for the vibrating glass. The channel is two mirrored halves, whose backs are capped with hydrogen and face each other across a gap.", "check_against_measurements": {"summary": "Barriers for holes were compared with 18 photoemission values from three groups, mostly of simple oxides on GaN. A change of insulator within one group's values was 0.63 eV off, against 1.03 eV for predicting no change, but among the metal oxides alone it was hardly better than predicting no change. Barriers for electrons failed the same check (1.6 eV off, no better than no change), and oxynitrides, the interface's own dipole and the other properties are unchecked.", "properties": {"barrier for holes": {"bar": "missed, with an error in a change of 0.63 eV, where 0.5 was allowed and predicting no change gives 1.03", "least_change_taken_as_resolved": "0.65 eV"}}, "failed": {"barrier for electrons": "an error in a change of 1.63 eV, against a bar of 0.50 and 1.60 for predicting no change"}}, "known_limit": "Against 12 measured cases on GaN and SiC, ten of this method's conduction edges were within about 0.8 eV, as often high as low. MgO's was about 3 eV too low, and that of an oxide of Al and Ti 1.5 eV too high. So a change in the barrier for electrons between insulators was no better than predicting none.", "caveats": ["By our own rule, a cell is partly crystallised if its cations' strongest Bragg peak is over half a perfect crystal's. Glassy ones have 0.15 to 0.4 of it, and some lie between.", "The hybrid's gaps of these glasses can miss those of real films by about 2 eV either way. Silica's is 9.9 eV against a measured 8.9 (Afanas'ev and Stesmans, 2000), and MgO's barriers on GaN are 2.3 eV for holes and 0.1 for electrons, against a measured 1.2 and 2.8 (Supardan and colleagues, 2019)."], "quench_ps": 14.1, "partly_crystallised": false, "strongest_bragg_peak_of_the_cations": 0.242, "barriers_ev": {"electrons": 1.075, "holes": 1.568}, "r2scan_gap_at_one_k_point_ev": 2.328, "largest_force_left_ev_angstrom": 0.031, "structure_from_learned_potential": {"lattice_angstrom": [[9.567, 5.524, 0.0], [-9.567, 5.524, 0.0], [0.0, 0.0, 46.409]], "sites_fractional": [["Ga", 0.9968, 0.5017, 0.6053], ["Ga", 0.1665, 0.8311, 0.6058], ["Ga", 0.002, 0.9999, 0.604], ["Ga", 0.1662, 0.3341, 0.6039], ["Ga", 0.3265, 0.6634, 0.6046], ["Ga", 0.3352, 0.1688, 0.6043], ["Ga", 0.501, 0.5038, 0.6036], ["Ga", 0.6677, 0.8329, 0.607], ["Ga", 0.5056, 0.0031, 0.6042], ["Ga", 0.6689, 0.3366, 0.6036], ["Ga", 0.8373, 0.6688, 0.604], ["Ga", 0.8351, 0.169, 0.6025], ["N", 0.1639, 0.6671, 0.5901], ["N", 0.3352, 0.0005, 0.5926], ["N", 0.1675, 0.1673, 0.5907], ["N", 0.3331, 0.501, 0.5904], ["N", 0.4996, 0.8303, 0.5924], ["N", 0.5008, 0.3361, 0.5906], ["N", 0.6685, 0.6698, 0.5918], ["N", 0.8326, 0.997, 0.5911], ["N", 0.6684, 0.1704, 0.5898], ["N", 0.8332, 0.5023, 0.5896], ["N", 0.0034, 0.8344, 0.5902], ["N", 0.0022, 0.3371, 0.591], ["Ga", 0.1659, 0.6667, 0.5487], ["Ga", 0.3331, 0.9995, 0.5493], ["Ga", 0.1667, 0.1666, 0.5486], ["Ga", 0.3332, 0.5003, 0.5485], ["Ga", 0.5001, 0.8323, 0.5494], ["Ga", 0.5004, 0.3338, 0.5485], ["Ga", 0.6673, 0.6676, 0.549], ["Ga", 0.833, 0.9987, 0.5488], ["Ga", 0.6668, 0.1675, 0.5481], ["Ga", 0.8338, 0.5005, 0.5483], ["Ga", 0.0008, 0.8332, 0.5486], ["Ga", 0.0007, 0.3347, 0.5487], ["N", 0.0, 0.5, 0.5348], ["N", 0.1667, 0.8333, 0.5348], ["N", 0.0, 0.0, 0.5348], ["N", 0.1667, 0.3333, 0.5348], ["N", 0.3333, 0.6667, 0.5348], ["N", 0.3333, 0.1667, 0.5348], ["N", 0.5, 0.5, 0.5348], ["N", 0.6667, 0.8333, 0.5348], ["N", 0.5, 0.0, 0.5348], ["N", 0.6667, 0.3333, 0.5348], ["N", 0.8333, 0.6667, 0.5348], ["N", 0.8333, 0.1667, 0.5348], ["Ga", 0.0, 0.5, 0.4926], ["Ga", 0.1667, 0.8333, 0.4926], ["Ga", 0.0, 0.0, 0.4926], ["Ga", 0.1667, 0.3333, 0.4926], ["Ga", 0.3333, 0.6667, 0.4926], ["Ga", 0.3333, 0.1667, 0.4926], ["Ga", 0.5, 0.5, 0.4926], ["Ga", 0.6667, 0.8333, 0.4926], ["Ga", 0.5, 0.0, 0.4926], ["Ga", 0.6667, 0.3333, 0.4926], ["Ga", 0.8333, 0.6667, 0.4926], ["Ga", 0.8333, 0.1667, 0.4926], ["N", 0.1667, 0.6667, 0.4789], ["N", 0.3333, 1.0, 0.4789], ["N", 0.1667, 0.1667, 0.4789], ["N", 0.3333, 0.5, 0.4789], ["N", 0.5, 0.8333, 0.4789], ["N", 0.5, 0.3333, 0.4789], ["N", 0.6667, 0.6667, 0.4789], ["N", 0.8333, 1.0, 0.4789], ["N", 0.6667, 0.1667, 0.4789], ["N", 0.8333, 0.5, 0.4789], ["N", 0.0, 0.8333, 0.4789], ["N", 1.0, 0.3333, 0.4789], ["Ga", 0.1667, 0.6667, 0.4367], ["Ga", 0.3333, 1.0, 0.4367], ["Ga", 0.1667, 0.1667, 0.4367], ["Ga", 0.3333, 0.5, 0.4367], ["Ga", 0.5, 0.8333, 0.4367], ["Ga", 0.5, 0.3333, 0.4367], ["Ga", 0.6667, 0.6667, 0.4367], ["Ga", 0.8333, 1.0, 0.4367], ["Ga", 0.6667, 0.1667, 0.4367], ["Ga", 0.8333, 0.5, 0.4367], ["Ga", 0.0, 0.8333, 0.4367], ["Ga", 1.0, 0.3333, 0.4367], ["N", 0.0, 0.5, 0.4229], ["N", 0.1667, 0.8333, 0.4229], ["N", 0.0, 0.0, 0.4229], ["N", 0.1667, 0.3333, 0.4229], ["N", 0.3333, 0.6667, 0.4229], ["N", 0.3333, 0.1667, 0.4229], ["N", 0.5, 0.5, 0.4229], ["N", 0.6667, 0.8333, 0.4229], ["N", 0.5, 0.0, 0.4229], ["N", 0.6667, 0.3333, 0.4229], ["N", 0.8333, 0.6667, 0.4229], ["N", 0.8333, 0.1667, 0.4229], ["Ga", 0.0, 0.5, 0.3807], ["Ga", 0.1667, 0.8333, 0.3807], ["Ga", 0.0, 0.0, 0.3807], ["Ga", 0.1667, 0.3333, 0.3807], ["Ga", 0.3333, 0.6667, 0.3807], ["Ga", 0.3333, 0.1667, 0.3807], ["Ga", 0.5, 0.5, 0.3807], ["Ga", 0.6667, 0.8333, 0.3807], ["Ga", 0.5, 0.0, 0.3807], ["Ga", 0.6667, 0.3333, 0.3807], ["Ga", 0.8333, 0.6667, 0.3807], ["Ga", 0.8333, 0.1667, 0.3807], ["N", 0.1667, 0.6667, 0.3669], ["N", 0.3333, 1.0, 0.3669], ["N", 0.1667, 0.1667, 0.3669], ["N", 0.3333, 0.5, 0.3669], ["N", 0.5, 0.8333, 0.3669], ["N", 0.5, 0.3333, 0.3669], ["N", 0.6667, 0.6667, 0.3669], ["N", 0.8333, 1.0, 0.3669], ["N", 0.6667, 0.1667, 0.3669], ["N", 0.8333, 0.5, 0.3669], ["N", 0.0, 0.8333, 0.3669], ["N", 1.0, 0.3333, 0.3669], ["H", 0.3333, 1.0, 0.345], ["H", 0.1667, 0.1667, 0.345], ["H", 0.3333, 0.5, 0.345], ["H", 0.5, 0.8333, 0.345], ["H", 0.6667, 0.6667, 0.345], ["H", 0.6667, 0.1667, 0.345], ["H", 0.8333, 0.5, 0.345], ["H", 0.0, 0.8333, 0.345], ["H", 1.0, 0.3333, 0.345], ["Ga", 0.9972, 0.5016, 0.0025], ["Ga", 0.1647, 0.8386, 0.9985], ["Ga", 0.0006, 0.0016, 0.9995], ["Ga", 0.1643, 0.3362, 0.9995], ["Ga", 0.3315, 0.6668, 0.0002], ["Ga", 0.3285, 0.1675, 0.0027], ["Ga", 0.4978, 0.4949, 0.9996], ["Ga", 0.6648, 0.833, 0.0004], ["Ga", 0.4989, 0.0001, 0.9981], ["Ga", 0.6635, 0.3317, 0.9995], ["Ga", 0.8273, 0.662, 0.999], ["Ga", 0.8365, 0.1677, 0.0004], ["N", 0.1658, 0.6711, 0.0134], ["N", 0.3321, 0.0011, 0.014], ["N", 0.1643, 0.172, 0.0149], ["N", 0.3346, 0.5012, 0.013], ["N", 0.4989, 0.8333, 0.0137], ["N", 0.4992, 0.3324, 0.0144], ["N", 0.6622, 0.6639, 0.0135], ["N", 0.8317, 0.9981, 0.0136], ["N", 0.6669, 0.1661, 0.0125], ["N", 0.8269, 0.498, 0.0145], ["N", 0.9947, 0.8284, 0.0129], ["N", 0.9996, 0.3363, 0.0149], ["Ga", 0.1669, 0.6681, 0.0556], ["Ga", 0.3333, 0.9995, 0.0557], ["Ga", 0.166, 0.1676, 0.0562], ["Ga", 0.3336, 0.5, 0.0555], ["Ga", 0.5001, 0.8336, 0.0556], ["Ga", 0.5005, 0.3337, 0.0562], ["Ga", 0.6663, 0.6662, 0.0556], ["Ga", 0.8334, 0.9996, 0.0556], ["Ga", 0.6665, 0.1664, 0.0551], ["Ga", 0.8319, 0.4999, 0.0561], ["Ga", 0.9995, 0.8323, 0.0552], ["Ga", 0.0003, 0.3335, 0.0563], ["N", 0.0, 0.5, 0.0698], ["N", 0.1667, 0.8333, 0.0698], ["N", 0.0, 0.0, 0.0698], ["N", 0.1667, 0.3333, 0.0698], ["N", 0.3333, 0.6667, 0.0698], ["N", 0.3333, 0.1667, 0.0698], ["N", 0.5, 0.5, 0.0698], ["N", 0.6667, 0.8333, 0.0698], ["N", 0.5, 0.0, 0.0698], ["N", 0.6667, 0.3333, 0.0698], ["N", 0.8333, 0.6667, 0.0698], ["N", 0.8333, 0.1667, 0.0698], ["Ga", 0.0, 0.5, 0.1119], ["Ga", 0.1667, 0.8333, 0.1119], ["Ga", 0.0, 0.0, 0.1119], ["Ga", 0.1667, 0.3333, 0.1119], ["Ga", 0.3333, 0.6667, 0.1119], ["Ga", 0.3333, 0.1667, 0.1119], ["Ga", 0.5, 0.5, 0.1119], ["Ga", 0.6667, 0.8333, 0.1119], ["Ga", 0.5, 0.0, 0.1119], ["Ga", 0.6667, 0.3333, 0.1119], ["Ga", 0.8333, 0.6667, 0.1119], ["Ga", 0.8333, 0.1667, 0.1119], ["N", 0.1667, 0.6667, 0.1257], ["N", 0.3333, 1.0, 0.1257], ["N", 0.1667, 0.1667, 0.1257], ["N", 0.3333, 0.5, 0.1257], ["N", 0.5, 0.8333, 0.1257], ["N", 0.5, 0.3333, 0.1257], ["N", 0.6667, 0.6667, 0.1257], ["N", 0.8333, 1.0, 0.1257], ["N", 0.6667, 0.1667, 0.1257], ["N", 0.8333, 0.5, 0.1257], ["N", 0.0, 0.8333, 0.1257], ["N", 1.0, 0.3333, 0.1257], ["Ga", 0.1667, 0.6667, 0.1679], ["Ga", 0.3333, 1.0, 0.1679], ["Ga", 0.1667, 0.1667, 0.1679], ["Ga", 0.3333, 0.5, 0.1679], ["Ga", 0.5, 0.8333, 0.1679], ["Ga", 0.5, 0.3333, 0.1679], ["Ga", 0.6667, 0.6667, 0.1679], ["Ga", 0.8333, 1.0, 0.1679], ["Ga", 0.6667, 0.1667, 0.1679], ["Ga", 0.8333, 0.5, 0.1679], ["Ga", 0.0, 0.8333, 0.1679], ["Ga", 1.0, 0.3333, 0.1679], ["N", 0.0, 0.5, 0.1817], ["N", 0.1667, 0.8333, 0.1817], ["N", 0.0, 0.0, 0.1817], ["N", 0.1667, 0.3333, 0.1817], ["N", 0.3333, 0.6667, 0.1817], ["N", 0.3333, 0.1667, 0.1817], ["N", 0.5, 0.5, 0.1817], ["N", 0.6667, 0.8333, 0.1817], ["N", 0.5, 0.0, 0.1817], ["N", 0.6667, 0.3333, 0.1817], ["N", 0.8333, 0.6667, 0.1817], ["N", 0.8333, 0.1667, 0.1817], ["Ga", 0.0, 0.5, 0.2239], ["Ga", 0.1667, 0.8333, 0.2239], ["Ga", 0.0, 0.0, 0.2239], ["Ga", 0.1667, 0.3333, 0.2239], ["Ga", 0.3333, 0.6667, 0.2239], ["Ga", 0.3333, 0.1667, 0.2239], ["Ga", 0.5, 0.5, 0.2239], ["Ga", 0.6667, 0.8333, 0.2239], ["Ga", 0.5, 0.0, 0.2239], ["Ga", 0.6667, 0.3333, 0.2239], ["Ga", 0.8333, 0.6667, 0.2239], ["Ga", 0.8333, 0.1667, 0.2239], ["N", 0.1667, 0.6667, 0.2376], ["N", 0.3333, 1.0, 0.2376], ["N", 0.1667, 0.1667, 0.2376], ["N", 0.3333, 0.5, 0.2376], ["N", 0.5, 0.8333, 0.2376], ["N", 0.5, 0.3333, 0.2376], ["N", 0.6667, 0.6667, 0.2376], ["N", 0.8333, 1.0, 0.2376], ["N", 0.6667, 0.1667, 0.2376], ["N", 0.8333, 0.5, 0.2376], ["N", 0.0, 0.8333, 0.2376], ["N", 1.0, 0.3333, 0.2376], ["H", 0.3333, 1.0, 0.2596], ["H", 0.1667, 0.1667, 0.2596], ["H", 0.3333, 0.5, 0.2596], ["H", 0.5, 0.8333, 0.2596], ["H", 0.6667, 0.6667, 0.2596], ["H", 0.6667, 0.1667, 0.2596], ["H", 0.8333, 0.5, 0.2596], ["H", 0.0, 0.8333, 0.2596], ["H", 1.0, 0.3333, 0.2596], ["O", 0.3287, 0.3329, 0.7021], ["Nb", 0.0642, 0.418, 0.7778], ["O", 0.9078, 0.232, 0.7505], ["O", 0.9742, 0.5141, 0.6442], ["O", 0.462, 0.617, 0.9144], ["O", 0.3164, 0.6803, 0.9607], ["O", 0.093, 0.9376, 0.7024], ["Nb", 0.4714, 0.2982, 0.9346], ["O", 0.1891, 0.3299, 0.6439], ["Nb", 0.7998, 0.5018, 0.6693], ["O", 0.8413, 0.8107, 0.6917], ["O", 0.7821, 0.6286, 0.9592], ["Nb", 0.8786, 0.175, 0.8243], ["O", 0.297, 0.7427, 0.6969], ["O", 0.649, 0.334, 0.9587], ["O", 0.4969, 0.6931, 0.8556], ["O", 0.2548, 0.8666, 0.7984], ["Nb", 0.6496, 0.6623, 0.9381], ["O", 0.0685, 0.8725, 0.7594], ["Nb", 0.9557, 0.7702, 0.885], ["O", 0.3553, 0.2054, 0.6442], ["O", 0.0531, 0.5682, 0.7997], ["O", 0.287, 0.4509, 0.8575], ["Al", 0.1392, 0.465, 0.8695], ["O", 0.1921, 0.0726, 0.807], ["Nb", 0.415, 0.9012, 0.7807], ["O", 0.4846, 0.9786, 0.9597], ["O", 0.175, 0.8758, 0.8752], ["O", 0.2691, 0.6333, 0.6427], ["O", 0.0437, 0.0164, 0.9628], ["O", 0.8443, 0.6813, 0.6441], ["Al", 0.259, 0.7771, 0.8762], ["O", 0.7881, 0.6784, 0.7477], ["O", 0.4559, 0.1726, 0.8614], ["O", 0.8827, 0.1047, 0.9052], ["O", 0.3607, 0.7513, 0.7523], ["O", 0.0498, 0.9353, 0.9112], ["O", 0.2146, 0.394, 0.7541], ["O", 0.5466, 0.0164, 0.8116], ["O", 0.5545, 0.4924, 0.8564], ["O", 0.4856, 0.514, 0.6444], ["Nb", 0.6768, 0.5495, 0.7758], ["Al", 0.2952, 0.061, 0.8789], ["O", 0.4312, 0.3768, 0.9037], ["O", 0.1518, 0.8115, 0.6463], ["O", 0.0277, 0.4827, 0.7449], ["Nb", 0.5538, 0.8997, 0.8402], ["O", 0.0707, 0.256, 0.803], ["Al", 0.1765, 0.0217, 0.942], ["O", 0.47, 0.7682, 0.8074], ["O", 0.801, 0.3851, 0.7015], ["O", 0.3361, 0.0997, 0.9162], ["O", 0.2954, 0.7529, 0.9123], ["O", 0.3301, 0.1861, 0.9628], ["Nb", 0.9414, 0.8551, 0.7324], ["Nb", 0.4108, 0.5719, 0.8199], ["O", 0.99, 0.6594, 0.6871], ["O", 0.8876, 0.1803, 0.9624], ["Nb", 0.4765, 0.8146, 0.7192], ["Nb", 0.3263, 0.3239, 0.7434], ["O", 0.1311, 0.1981, 0.917], ["Nb", 0.0067, 0.0684, 0.8876], ["O", 0.158, 0.6234, 0.8581], ["O", 0.8096, 0.0429, 0.7958], ["O", 0.6751, 0.8381, 0.6503], ["O", 0.1965, 0.8752, 0.9581], ["O", 0.7401, 0.3717, 0.8469], ["O", 0.7354, 0.0433, 0.8509], ["Al", 0.2281, 0.9959, 0.7758], ["O", 0.2509, 0.5279, 0.8008], ["Nb", 0.5936, 0.3533, 0.8676], ["O", 0.5178, 0.4036, 0.7564], ["O", 0.1583, 0.4589, 0.9076], ["O", 0.1605, 0.3758, 0.9608], ["O", 0.8335, 0.1519, 0.6958], ["O", 0.0852, 0.4503, 0.6903], ["O", 0.8868, 0.9764, 0.7428], ["O", 0.5569, 0.0173, 0.6423], ["O", 0.9325, 0.6171, 0.9103], ["Al", 0.2985, 0.5986, 0.9265], ["O", 0.96, 0.5057, 0.964], ["O", 0.8912, 0.3423, 0.918], ["O", 0.2359, 0.1463, 0.7538], ["O", 0.3953, 0.0342, 0.76], ["O", 0.9302, 0.6559, 0.8517], ["Nb", 0.9272, 0.3304, 0.713], ["O", 0.2038, 0.1406, 0.8654], ["Nb", 0.1971, 0.2157, 0.8264], ["Nb", 0.3446, 0.3485, 0.6614], ["O", 0.0224, 0.9811, 0.643], ["O", 0.6501, 0.363, 0.9075], ["O", 0.0143, 0.1659, 0.851], ["O", 0.7554, 0.7045, 0.9053], ["O", 0.9757, 0.3745, 0.8511], ["Nb", 0.0157, 0.2694, 0.9334], ["O", 0.6639, 0.8047, 0.9601], ["O", 0.8374, 0.1515, 0.6414], ["O", 0.7861, 0.5165, 0.7998], ["O", 0.4273, 0.9032, 0.8649], ["O", 0.8784, 0.3211, 0.8017], ["Nb", 0.6956, 0.0214, 0.6648], ["O", 0.5816, 0.6141, 0.7975], ["O", 0.6116, 0.9452, 0.7502], ["O", 0.5634, 0.975, 0.6962], ["O", 0.9059, 0.8887, 0.8664], ["O", 0.5499, 0.7092, 0.7037], ["O", 0.6866, 0.3672, 0.6428], ["Al", 0.7914, 0.0498, 0.7579], ["Nb", 0.1514, 0.6333, 0.6714], ["Nb", 0.9351, 0.5094, 0.8307], ["O", 0.5037, 0.4734, 0.9577], ["Al", 0.4481, 0.5322, 0.88], ["O", 0.3588, 0.3656, 0.8116], ["Nb", 0.0138, 0.8461, 0.6679], ["Al", 0.3326, 0.8439, 0.946], ["O", 0.6675, 0.5416, 0.6844], ["Nb", 0.8369, 0.4574, 0.934], ["Al", 0.6688, 0.7028, 0.6779]]}, "structure_after_r2scan": {"lattice_angstrom": [[9.567, 5.524, 0.0], [-9.567, 5.524, 0.0], [0.0, 0.0, 46.409]], "sites_fractional": [["Ga", 0.9979, 0.5023, 0.6053], ["Ga", 0.1666, 0.8307, 0.6059], ["Ga", 0.0021, 0.9996, 0.6041], ["Ga", 0.1694, 0.3351, 0.6046], ["Ga", 0.3273, 0.664, 0.6047], ["Ga", 0.3375, 0.1703, 0.6045], ["Ga", 0.5047, 0.507, 0.6039], ["Ga", 0.6694, 0.8341, 0.606], ["Ga", 0.5071, 0.0024, 0.6044], ["Ga", 0.6702, 0.3365, 0.6039], ["Ga", 0.836, 0.6679, 0.6045], ["Ga", 0.8359, 0.1694, 0.6029], ["N", 0.1647, 0.6673, 0.5901], ["N", 0.3364, 0.0009, 0.5928], ["N", 0.169, 0.1677, 0.5911], ["N", 0.3355, 0.5018, 0.5907], ["N", 0.4999, 0.8299, 0.5919], ["N", 0.503, 0.3382, 0.5907], ["N", 0.6703, 0.6709, 0.591], ["N", 0.8345, 0.999, 0.5907], ["N", 0.6691, 0.1704, 0.5898], ["N", 0.834, 0.5028, 0.5898], ["N", 0.0028, 0.8333, 0.5905], ["N", 0.0046, 0.3377, 0.5914], ["Ga", 0.1659, 0.6668, 0.5487], ["Ga", 0.3333, 0.9996, 0.5494], ["Ga", 0.1668, 0.1669, 0.5488], ["Ga", 0.3336, 0.5005, 0.5487], ["Ga", 0.5, 0.8323, 0.5493], ["Ga", 0.5008, 0.3343, 0.5487], ["Ga", 0.6676, 0.6676, 0.5488], ["Ga", 0.8333, 0.9992, 0.5487], ["Ga", 0.6669, 0.1675, 0.5483], ["Ga", 0.8338, 0.5007, 0.5485], ["Ga", 0.0005, 0.8328, 0.5488], ["Ga", 0.0011, 0.3348, 0.5489], ["N", 0.0, 0.5, 0.5348], ["N", 0.1667, 0.8333, 0.5348], ["N", 0.0, 0.0, 0.5348], ["N", 0.1667, 0.3333, 0.5348], ["N", 0.3333, 0.6667, 0.5348], ["N", 0.3333, 0.1667, 0.5348], ["N", 0.5, 0.5, 0.5348], ["N", 0.6667, 0.8333, 0.5348], ["N", 0.5, 0.0, 0.5348], ["N", 0.6667, 0.3333, 0.5348], ["N", 0.8333, 0.6667, 0.5348], ["N", 0.8333, 0.1667, 0.5348], ["Ga", 0.0, 0.5, 0.4926], ["Ga", 0.1667, 0.8333, 0.4926], ["Ga", 0.0, 0.0, 0.4926], ["Ga", 0.1667, 0.3333, 0.4926], ["Ga", 0.3333, 0.6667, 0.4926], ["Ga", 0.3333, 0.1667, 0.4926], ["Ga", 0.5, 0.5, 0.4926], ["Ga", 0.6667, 0.8333, 0.4926], ["Ga", 0.5, 0.0, 0.4926], ["Ga", 0.6667, 0.3333, 0.4926], ["Ga", 0.8333, 0.6667, 0.4926], ["Ga", 0.8333, 0.1667, 0.4926], ["N", 0.1667, 0.6667, 0.4789], ["N", 0.3333, 1.0, 0.4789], ["N", 0.1667, 0.1667, 0.4789], ["N", 0.3333, 0.5, 0.4789], ["N", 0.5, 0.8333, 0.4789], ["N", 0.5, 0.3333, 0.4789], ["N", 0.6667, 0.6667, 0.4789], ["N", 0.8333, 1.0, 0.4789], ["N", 0.6667, 0.1667, 0.4789], ["N", 0.8333, 0.5, 0.4789], ["N", 0.0, 0.8333, 0.4789], ["N", 1.0, 0.3333, 0.4789], ["Ga", 0.1667, 0.6667, 0.4367], ["Ga", 0.3333, 1.0, 0.4367], ["Ga", 0.1667, 0.1667, 0.4367], ["Ga", 0.3333, 0.5, 0.4367], ["Ga", 0.5, 0.8333, 0.4367], ["Ga", 0.5, 0.3333, 0.4367], ["Ga", 0.6667, 0.6667, 0.4367], ["Ga", 0.8333, 1.0, 0.4367], ["Ga", 0.6667, 0.1667, 0.4367], ["Ga", 0.8333, 0.5, 0.4367], ["Ga", 0.0, 0.8333, 0.4367], ["Ga", 1.0, 0.3333, 0.4367], ["N", 0.0, 0.5, 0.4229], ["N", 0.1667, 0.8333, 0.4229], ["N", 0.0, 0.0, 0.4229], ["N", 0.1667, 0.3333, 0.4229], ["N", 0.3333, 0.6667, 0.4229], ["N", 0.3333, 0.1667, 0.4229], ["N", 0.5, 0.5, 0.4229], ["N", 0.6667, 0.8333, 0.4229], ["N", 0.5, 0.0, 0.4229], ["N", 0.6667, 0.3333, 0.4229], ["N", 0.8333, 0.6667, 0.4229], ["N", 0.8333, 0.1667, 0.4229], ["Ga", 0.0, 0.5, 0.3807], ["Ga", 0.1667, 0.8333, 0.3807], ["Ga", 0.0, 0.0, 0.3807], ["Ga", 0.1667, 0.3333, 0.3807], ["Ga", 0.3333, 0.6667, 0.3807], ["Ga", 0.3333, 0.1667, 0.3807], ["Ga", 0.5, 0.5, 0.3807], ["Ga", 0.6667, 0.8333, 0.3807], ["Ga", 0.5, 0.0, 0.3807], ["Ga", 0.6667, 0.3333, 0.3807], ["Ga", 0.8333, 0.6667, 0.3807], ["Ga", 0.8333, 0.1667, 0.3807], ["N", 0.1667, 0.6667, 0.3669], ["N", 0.3333, 1.0, 0.3669], ["N", 0.1667, 0.1667, 0.3669], ["N", 0.3333, 0.5, 0.3669], ["N", 0.5, 0.8333, 0.3669], ["N", 0.5, 0.3333, 0.3669], ["N", 0.6667, 0.6667, 0.3669], ["N", 0.8333, 1.0, 0.3669], ["N", 0.6667, 0.1667, 0.3669], ["N", 0.8333, 0.5, 0.3669], ["N", 0.0, 0.8333, 0.3669], ["N", 1.0, 0.3333, 0.3669], ["H", 0.3333, 1.0, 0.345], ["H", 0.1667, 0.1667, 0.345], ["H", 0.3333, 0.5, 0.345], ["H", 0.5, 0.8333, 0.345], ["H", 0.6667, 0.6667, 0.345], ["H", 0.6667, 0.1667, 0.345], ["H", 0.8333, 0.5, 0.345], ["H", 0.0, 0.8333, 0.345], ["H", 1.0, 0.3333, 0.345], ["Ga", 0.9971, 0.4999, 0.0025], ["Ga", 0.1648, 0.8363, 0.9987], ["Ga", 0.0012, 0.0008, 0.9989], ["Ga", 0.1642, 0.3349, 0.9993], ["Ga", 0.3318, 0.6654, 0.0005], ["Ga", 0.3285, 0.1657, 0.0028], ["Ga", 0.4978, 0.4928, 0.9999], ["Ga", 0.6649, 0.8311, 0.0], ["Ga", 0.4982, 0.9981, 0.9979], ["Ga", 0.6639, 0.3302, 0.0], ["Ga", 0.8273, 0.6603, 0.999], ["Ga", 0.8367, 0.166, 0.0003], ["N", 0.1656, 0.6692, 0.0135], ["N", 0.3319, 0.9995, 0.014], ["N", 0.1645, 0.1707, 0.0147], ["N", 0.3345, 0.4996, 0.013], ["N", 0.4996, 0.8322, 0.0135], ["N", 0.4993, 0.3306, 0.0145], ["N", 0.6624, 0.6623, 0.0135], ["N", 0.8322, 0.9965, 0.0133], ["N", 0.6668, 0.1642, 0.0124], ["N", 0.8273, 0.4969, 0.0146], ["N", 0.9951, 0.8278, 0.0126], ["N", 0.9997, 0.3347, 0.0148], ["Ga", 0.1668, 0.6679, 0.0557], ["Ga", 0.3333, 0.9994, 0.0558], ["Ga", 0.1659, 0.1675, 0.0561], ["Ga", 0.3335, 0.4997, 0.0555], ["Ga", 0.5004, 0.8337, 0.0555], ["Ga", 0.5004, 0.3334, 0.0563], ["Ga", 0.6663, 0.6662, 0.0556], ["Ga", 0.8335, 0.9993, 0.0555], ["Ga", 0.6664, 0.166, 0.0552], ["Ga", 0.832, 0.4999, 0.0562], ["Ga", 0.9994, 0.8323, 0.0551], ["Ga", 0.0003, 0.3333, 0.0563], ["N", 0.0, 0.5, 0.0698], ["N", 0.1667, 0.8333, 0.0698], ["N", 0.0, 0.0, 0.0698], ["N", 0.1667, 0.3333, 0.0698], ["N", 0.3333, 0.6667, 0.0698], ["N", 0.3333, 0.1667, 0.0698], ["N", 0.5, 0.5, 0.0698], ["N", 0.6667, 0.8333, 0.0698], ["N", 0.5, 0.0, 0.0698], ["N", 0.6667, 0.3333, 0.0698], ["N", 0.8333, 0.6667, 0.0698], ["N", 0.8333, 0.1667, 0.0698], ["Ga", 0.0, 0.5, 0.1119], ["Ga", 0.1667, 0.8333, 0.1119], ["Ga", 0.0, 0.0, 0.1119], ["Ga", 0.1667, 0.3333, 0.1119], ["Ga", 0.3333, 0.6667, 0.1119], ["Ga", 0.3333, 0.1667, 0.1119], ["Ga", 0.5, 0.5, 0.1119], ["Ga", 0.6667, 0.8333, 0.1119], ["Ga", 0.5, 0.0, 0.1119], ["Ga", 0.6667, 0.3333, 0.1119], ["Ga", 0.8333, 0.6667, 0.1119], ["Ga", 0.8333, 0.1667, 0.1119], ["N", 0.1667, 0.6667, 0.1257], ["N", 0.3333, 1.0, 0.1257], ["N", 0.1667, 0.1667, 0.1257], ["N", 0.3333, 0.5, 0.1257], ["N", 0.5, 0.8333, 0.1257], ["N", 0.5, 0.3333, 0.1257], ["N", 0.6667, 0.6667, 0.1257], ["N", 0.8333, 1.0, 0.1257], ["N", 0.6667, 0.1667, 0.1257], ["N", 0.8333, 0.5, 0.1257], ["N", 0.0, 0.8333, 0.1257], ["N", 1.0, 0.3333, 0.1257], ["Ga", 0.1667, 0.6667, 0.1679], ["Ga", 0.3333, 1.0, 0.1679], ["Ga", 0.1667, 0.1667, 0.1679], ["Ga", 0.3333, 0.5, 0.1679], ["Ga", 0.5, 0.8333, 0.1679], ["Ga", 0.5, 0.3333, 0.1679], ["Ga", 0.6667, 0.6667, 0.1679], ["Ga", 0.8333, 1.0, 0.1679], ["Ga", 0.6667, 0.1667, 0.1679], ["Ga", 0.8333, 0.5, 0.1679], ["Ga", 0.0, 0.8333, 0.1679], ["Ga", 1.0, 0.3333, 0.1679], ["N", 0.0, 0.5, 0.1817], ["N", 0.1667, 0.8333, 0.1817], ["N", 0.0, 0.0, 0.1817], ["N", 0.1667, 0.3333, 0.1817], ["N", 0.3333, 0.6667, 0.1817], ["N", 0.3333, 0.1667, 0.1817], ["N", 0.5, 0.5, 0.1817], ["N", 0.6667, 0.8333, 0.1817], ["N", 0.5, 0.0, 0.1817], ["N", 0.6667, 0.3333, 0.1817], ["N", 0.8333, 0.6667, 0.1817], ["N", 0.8333, 0.1667, 0.1817], ["Ga", 0.0, 0.5, 0.2239], ["Ga", 0.1667, 0.8333, 0.2239], ["Ga", 0.0, 0.0, 0.2239], ["Ga", 0.1667, 0.3333, 0.2239], ["Ga", 0.3333, 0.6667, 0.2239], ["Ga", 0.3333, 0.1667, 0.2239], ["Ga", 0.5, 0.5, 0.2239], ["Ga", 0.6667, 0.8333, 0.2239], ["Ga", 0.5, 0.0, 0.2239], ["Ga", 0.6667, 0.3333, 0.2239], ["Ga", 0.8333, 0.6667, 0.2239], ["Ga", 0.8333, 0.1667, 0.2239], ["N", 0.1667, 0.6667, 0.2376], ["N", 0.3333, 1.0, 0.2376], ["N", 0.1667, 0.1667, 0.2376], ["N", 0.3333, 0.5, 0.2376], ["N", 0.5, 0.8333, 0.2376], ["N", 0.5, 0.3333, 0.2376], ["N", 0.6667, 0.6667, 0.2376], ["N", 0.8333, 1.0, 0.2376], ["N", 0.6667, 0.1667, 0.2376], ["N", 0.8333, 0.5, 0.2376], ["N", 0.0, 0.8333, 0.2376], ["N", 1.0, 0.3333, 0.2376], ["H", 0.3333, 1.0, 0.2596], ["H", 0.1667, 0.1667, 0.2596], ["H", 0.3333, 0.5, 0.2596], ["H", 0.5, 0.8333, 0.2596], ["H", 0.6667, 0.6667, 0.2596], ["H", 0.6667, 0.1667, 0.2596], ["H", 0.8333, 0.5, 0.2596], ["H", 0.0, 0.8333, 0.2596], ["H", 1.0, 0.3333, 0.2596], ["O", 0.3375, 0.3261, 0.7019], ["Nb", 0.0694, 0.4013, 0.7786], ["O", 0.9038, 0.2178, 0.7503], ["O", 0.974, 0.5135, 0.6441], ["O", 0.4583, 0.609, 0.9153], ["O", 0.3157, 0.6764, 0.961], ["O", 0.0883, 0.932, 0.7014], ["Nb", 0.4722, 0.2912, 0.9354], ["O", 0.2079, 0.3403, 0.6443], ["Nb", 0.8024, 0.4884, 0.6706], ["O", 0.8349, 0.7967, 0.6914], ["O", 0.7815, 0.6232, 0.9594], ["Nb", 0.8753, 0.161, 0.8244], ["O", 0.302, 0.7449, 0.6962], ["O", 0.6491, 0.3286, 0.9592], ["O", 0.5078, 0.6847, 0.8556], ["O", 0.2532, 0.8401, 0.7958], ["Nb", 0.6471, 0.6549, 0.9385], ["O", 0.0691, 0.8509, 0.7564], ["Nb", 0.9529, 0.76, 0.8844], ["O", 0.3669, 0.2127, 0.6441], ["O", 0.0596, 0.5545, 0.8005], ["O", 0.2934, 0.4511, 0.8595], ["Al", 0.1401, 0.4547, 0.87], ["O", 0.1884, 0.045, 0.8046], ["Nb", 0.415, 0.8718, 0.7791], ["O", 0.4799, 0.9755, 0.9594], ["O", 0.1732, 0.8661, 0.8752], ["O", 0.2693, 0.6326, 0.6425], ["O", 0.0446, 0.0178, 0.9619], ["O", 0.8272, 0.6738, 0.6448], ["Al", 0.2532, 0.7644, 0.8762], ["O", 0.7836, 0.6638, 0.7482], ["O", 0.4575, 0.1602, 0.8618], ["O", 0.8804, 0.096, 0.9051], ["O", 0.3708, 0.7216, 0.7507], ["O", 0.0467, 0.9264, 0.9112], ["O", 0.2178, 0.3684, 0.755], ["O", 0.5418, 0.9921, 0.81], ["O", 0.5514, 0.4776, 0.8565], ["O", 0.508, 0.5288, 0.6453], ["Nb", 0.6796, 0.5332, 0.7765], ["Al", 0.2954, 0.0514, 0.879], ["O", 0.4351, 0.3722, 0.9046], ["O", 0.1461, 0.8071, 0.646], ["O", 0.0445, 0.4692, 0.7451], ["Nb", 0.5524, 0.8822, 0.8399], ["O", 0.0651, 0.2336, 0.8019], ["Al", 0.1752, 0.0136, 0.9418], ["O", 0.4691, 0.7451, 0.8075], ["O", 0.8062, 0.3696, 0.7016], ["O", 0.3325, 0.0917, 0.9162], ["O", 0.2917, 0.7439, 0.9123], ["O", 0.3291, 0.1782, 0.9628], ["Nb", 0.9357, 0.8379, 0.7317], ["Nb", 0.4134, 0.5522, 0.8214], ["O", 0.9876, 0.6537, 0.6872], ["O", 0.8856, 0.1751, 0.9622], ["Nb", 0.4827, 0.8026, 0.7175], ["Nb", 0.3325, 0.3049, 0.7432], ["O", 0.1314, 0.1955, 0.9151], ["Nb", 0.0039, 0.0582, 0.8878], ["O", 0.1476, 0.6087, 0.8586], ["O", 0.8041, 0.0284, 0.796], ["O", 0.6842, 0.8369, 0.6478], ["O", 0.1927, 0.8674, 0.9581], ["O", 0.7444, 0.3623, 0.8479], ["O", 0.7302, 0.0332, 0.8508], ["Al", 0.2295, 0.9689, 0.7733], ["O", 0.2522, 0.505, 0.8021], ["Nb", 0.595, 0.3413, 0.8679], ["O", 0.5216, 0.3854, 0.7573], ["O", 0.1548, 0.4522, 0.9081], ["O", 0.1604, 0.3702, 0.9604], ["O", 0.8536, 0.1444, 0.695], ["O", 0.09, 0.4509, 0.6899], ["O", 0.8908, 0.9638, 0.7441], ["O", 0.5589, 0.0059, 0.6421], ["O", 0.9274, 0.6079, 0.9101], ["Al", 0.2949, 0.5899, 0.9274], ["O", 0.9595, 0.4992, 0.9639], ["O", 0.8895, 0.3352, 0.9179], ["O", 0.2492, 0.126, 0.7522], ["O", 0.3931, 0.9975, 0.7563], ["O", 0.9298, 0.6463, 0.8514], ["Nb", 0.9345, 0.3168, 0.7129], ["O", 0.2012, 0.1243, 0.8642], ["Nb", 0.1879, 0.184, 0.8245], ["Nb", 0.3616, 0.3565, 0.662], ["O", 0.0174, 0.9776, 0.643], ["O", 0.6489, 0.3514, 0.9078], ["O", 0.008, 0.1403, 0.8494], ["O", 0.7443, 0.6882, 0.9049], ["O", 0.9807, 0.3584, 0.8509], ["Nb", 0.0138, 0.2625, 0.9332], ["O", 0.6644, 0.8011, 0.9599], ["O", 0.8387, 0.1551, 0.6416], ["O", 0.7929, 0.503, 0.7997], ["O", 0.4201, 0.8819, 0.8632], ["O", 0.8805, 0.3101, 0.8017], ["Nb", 0.7011, 0.0131, 0.6642], ["O", 0.5825, 0.5922, 0.7991], ["O", 0.6147, 0.9268, 0.7493], ["O", 0.5798, 0.9723, 0.6962], ["O", 0.8984, 0.8749, 0.8668], ["O", 0.5508, 0.7005, 0.6988], ["O", 0.69, 0.3596, 0.643], ["Al", 0.7918, 0.0356, 0.758], ["Nb", 0.1534, 0.6309, 0.6719], ["Nb", 0.9412, 0.4985, 0.8311], ["O", 0.5032, 0.4668, 0.9583], ["Al", 0.4545, 0.5266, 0.8813], ["O", 0.352, 0.3399, 0.8137], ["Nb", 0.008, 0.841, 0.6676], ["Al", 0.33, 0.8373, 0.9458], ["O", 0.6695, 0.5248, 0.6857], ["Nb", 0.8352, 0.4501, 0.9342], ["Al", 0.6702, 0.6826, 0.6726]]}, "definitions": "The barrier for holes is the channel's valence edge less the insulator's, and that for electrons is the insulator's conduction edge less the channel's. By our own rule, the glass's valence edge passes over one filled level for every 20 anions, which in oxides usually puts it 0.2 to 0.7 eV under the highest, and with nitrogen can put it further. Its conduction edge passes over up to as many empty levels that are spread over fewer than ten atoms.", "run_times": ["r²SCAN and HSE06 on the channel's crystal (4 atoms): 11 s on 16 vCPUs (Intel Xeon).", "melt, quench and vibrations of the glass with PET-MAD, 6 runs (96 atoms): 1,932 to 2,363 s each on 4 vCPUs (AMD EPYC).", "r²SCAN relaxation of the glass in the DFT code, 6 runs (96 atoms): 235 to 810 s each on 16 vCPUs (AMD EPYC, Intel Xeon).", "levels of the glass in the DFT code, once with HSE06 and twice with dielectric-dependent PBE0, 6 runs (96 atoms): 204 to 432 s each on 16 vCPUs (AMD EPYC, Intel Xeon).", "melt and quench of the insulator on the channel with PET-MAD, 10 runs (286 atoms): 745 to 2,671 s each on 16 vCPUs (AMD EPYC, Intel Xeon).", "r²SCAN relaxation of the stack in the DFT code, 10 runs (376 atoms): 476 to 778 s each on 16 vCPUs (AMD EPYC, Intel Xeon)."]}